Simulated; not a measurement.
{"formula": "Ag2MoI4O14", "space_group": "C2/c", "property": "a calculation that gave no result", "of": "a U for most anions' p and metals' d shells, and the gap", "method": {"name": "ACBN0, starting from the crystal as relaxed in r²SCAN", "program": "Octopus 16.4", "in_general": "ACBN0 gives most anions' p shells and most metals' filled or filling d shells a U, from their Hartree–Fock energy, self-consistently in PBEsol without spin–orbit coupling. Its orbitals aren't orthogonalised, which can change gaps by 1 eV. A magnet starts from its ground state's order, and its orbitals' states aren't searched. On 67 crystals, four magnetic, our tests missed measured gaps by 0.5 eV on average, and by up to 2.4. Our own scripts read the gaps from them."}, "notes": ["Its times may leave out other runs that it had begun."], "structure": {"cell": {"a": 12.571, "b": 5.702, "c": 17.516, "beta": 99.07}, "sites": [["Ag", "8f", 0.1747, -0.0014, 0.4615], ["Mo", "4e", 0, 0.9264, 0.25], ["I", "8f", 0.0435, 0.4134, 0.5886], ["I", "8f", 0.2125, 0.5048, 0.8265], ["O", "8f", 0.0128, 0.151, 0.8592], ["O", "8f", 0.0493, 0.3062, 0.9976], ["O", "8f", 0.1093, 0.1107, 0.2552], ["O", "8f", 0.1146, 0.3707, 0.7491], ["O", "8f", 0.1224, 0.3899, 0.3907], ["O", "8f", 0.1619, 0.2553, 0.5681], ["O", "8f", 0.2362, 0.2547, 0.1213]], "relaxed_in": "r²SCAN", "starting_structure": "a measured one from the Crystallography Open Database"}, "notes_on_the_results": {"notes": ["The calculation was stopped at our limit on time or memory, which doesn't show that ACBN0 fails here."]}, "run_times": {"this_calculation": ["Octopus, PBEsol ACBN0 self-consistent DFT+U ground state, unfinished (42 atoms, 16 k-points, 34×42×106 real-space grid): 16 min on 32 vCPUs (Intel Xeon)."]}}